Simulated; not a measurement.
{"formula": "Ba4VN4", "space_group": "P-1", "property": "refractive index and optical absorption", "method": {"name": "r²SCAN by independent particles, moved to HSE06's gap, without excitons, local fields, phonons or spin–orbit coupling", "program": "dft", "known_error": "In our tests on 54 crystals with direct gaps over 1.2 eV, it missed the refractive index measured below the gap by 3% on average, while Abbe numbers were about a quarter too high, and absorption near the edge was often only half the measured."}, "notes": ["Coordinates of k are in the reciprocal axes of the conventional cell."], "caution": "Some of these results are doubtful; see the notes after them.", "structure": {"cell": {"a": 6.666, "b": 7.185, "c": 9.863, "alpha": 69.52, "beta": 75.48, "gamma": 69.77}, "sites": [["Ba", "2i", 0.0858, 0.2429, 0.4439], ["Ba", "2i", 0.1733, 0.1803, 0.0277], ["Ba", "2i", 0.3893, 0.6968, 0.8543], ["Ba", "2i", 0.4, 0.3012, 0.6585], ["V", "2i", 0.1768, 0.685, 0.2187], ["N", "2i", 0.0599, 0.0944, 0.7839], ["N", "2i", 0.1336, 0.4949, 0.1542], ["N", "2i", 0.245, 0.5538, 0.4046], ["N", "2i", 0.4143, 0.7601, 0.1027]], "relaxed_in": "r²SCAN", "starting_structure": "a calculated one from the Materials Project"}, "values": {"refractive_index_at_long_wavelengths": 3.53, "electronic_permittivity": 12.4, "refractive_index_at_589_nm": 2.8, "refractive_index_at_589_nm_by_polarisation": {"at 48° from b": 2.67, "at 52° from a": 2.85, "at 23° from c": 2.86}, "birefringence_at_long_wavelengths": 1.254, "birefringence_at_589_nm": 0.192, "abbe_number": null, "onset_of_direct_absorption_at_1_per_μm_eV": 0.46, "onset_above_band_gap_eV": 0.1, "onset_of_direct_absorption_at_10_per_μm_eV": 0.6, "direct_absorption_at_589_nm_per_μm": 9.2, "efficiency_of_an_ideal_solar_cell_0.5_μm_thick_by_direct_absorption_percent": 7.9}, "ground_state": {"method": "r²SCAN", "program": "dft", "energy_above_hull_meV_per_atom": 26, "magnetic_order": "none"}, "notes_on_the_results": {"notes": ["Every transition is moved up by 0.20 eV, which makes the least direct gap 0.46 eV, as in HSE06. The band gap in HSE06 is 0.37 eV, and without phonons nothing is absorbed between the two.", "The transition across r²SCAN's least direct gap, at a point near k = (0.31, 0.61, 0.33), is weak: its Kane energy 2|p|²/m is 0.25 eV, as a mean over polarisations. No transition at that point up to 3.0 eV higher has a mean Kane energy of 1 eV.", "Some polarisation reaches 1 per μm at 0.46 eV, and at 0.64 eV all of them do, a spread of 0.18 eV. The first polarisation lies at 22° from b and the last at 32° from c, 79° apart.", "Up to 7 eV, the mean ε₂, smoothed, has peaks of 12 at 0.7 eV and 6.1 at 4.6 eV.", "Light of 589 nm lies above the direct gap, so the index there is the real part of a complex one, which we haven't tested and which can change fast with the wavelength. The mean index rises by 0.0669 from 656 to 486 nm, for an Abbe number of 26.9, which doesn't count, since the crystal absorbs at or near those wavelengths.", "Sunlight (AM1.5G) offers 67.4 mA/cm² above the band gap of 0.37 eV, of which a film 500 nm thick on a mirror, with no reflection at its front, absorbs 66.7 by direct transitions. With only the radiative loss of a perfect absorber with that gap, a film's efficiency would be 7.9%.", "The onsets share the error of HSE06's gap. In our tests on 27 semiconductors to which it gave under 1 eV, HSE06 missed the measured gap by 0.2 eV on average.", "The remaining notes are on the crystal's structure and ground state.", "In r²SCAN, a gap as narrow as this crystal's is often half the real one, or less."]}, "run_times": {"this_property": ["HSE06 single point with band energies, 3 runs (18 atoms, 48 k-points): from 40 s (bands at 8 k-points) to 54 s (bands at 14 k-points) on 32 vCPUs (AMD EPYC), summing to 2.4 min.", "HSE06 single point (18 atoms, 48 k-points): 2.8 min on 32 vCPUs (AMD EPYC).", "r²SCAN single point with independent-particle optics, 2 runs (18 atoms, 90 k-points): 33 s (1 k-point for the optics, 73 empty bands) and 37 min (127 empty bands) on 16 vCPUs (AMD EPYC).", "Together these used 13 vCPU-hours."]}}